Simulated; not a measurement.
{"formula": "Cs2EuCl4", "space_group": "I4/mmm", "property": "band gap", "method": {"name": "HSE06, without phonons or spin–orbit coupling", "program": "our DFT code", "known_error": "In our tests on three rock-salt chalcogenides of divalent europium, HSE06's gap was 1 to 1.5 eV narrower than the measured one, and we have no test on its other compounds."}, "notes": ["With divalent europium this gap depends on the code: VASP's is usually about 0.3 eV narrower than our DFT code's.", "HSE06 with spin–orbit coupling isn't set up here for magnets.", "The remaining notes are on the crystal's structure and ground state.", "r²SCAN can make the volume of a compound of divalent Eu 5% too small.", "r²SCAN puts europium's filled 4f states too high, so the real gap may be much wider than r²SCAN's.", "r²SCAN+rVV10 can choose the wrong magnetic order, or give one to a crystal that really has none."], "caution": "The crystal's structure or ground state is in some doubt; see the notes after the results.", "structure": {"cell": {"a": 5.536, "c": 17.249}, "sites": [["Cs", "4e", 0, 0, 0.3588], ["Eu", "2a", 0, 0, 0], ["Cl", "4c", 0, 0.5, 0], ["Cl", "4e", 0, 0, 0.1638]], "relaxed_in": "r²SCAN+rVV10", "starting_structure": "a calculated one, made by putting other elements into a structure from the Materials Project or the Crystallography Open Database and relaxing it with the learned potential PET-OMat"}, "values": {"band_gap_eV": 2.92, "gap_type": "direct", "valence_top_at": "Γ", "conduction_bottom_at": "Γ", "least_direct_gap_eV": 2.92, "band_gap_with_spin_orbit_eV": null}, "ground_state": {"method": "r²SCAN+rVV10", "program": "our DFT code", "energy_above_hull_meV_per_atom": 25, "band_gap_eV": 0.98, "magnetic_order": "ferromagnetic", "kind_of_order_is_decided_in_this_method": false}, "notes_on_the_results": {"notes": ["Both edges belong to the majority spin.", "The remaining notes are on the crystal's structure and ground state.", "The magnetic order is undecided, since the lowest states are too close to rank with confidence."]}, "run_times": {"this_property": ["Our DFT code, HSE06 single point with band energies (7 atoms, 32 k-points, bands at 2 k-points, spin-polarised): 11 s on 16 vCPUs (AMD EPYC)."]}}